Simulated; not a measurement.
{"formula": "LiTaIrAl", "space_group": "F-43m", "property": "relaxed structure and formation energy", "method": {"name": "r²SCAN", "program": "dft", "known_error": "On alloys and other crystals with few anions or none in our tests, it missed measured formation enthalpies by 0.05 eV per atom and volumes by 1.5% on average. Its competing phases and elements may have used any of our builds. Put on one zero, their energies agreed within 0.13 meV per atom in nine of ten, but about one magnetic run in fifty ended in another state."}, "notes": ["A learned potential took the relaxation's first steps, and DFT finished it. No distortion of lower symmetry was looked for, except any that an order of spins or orbitals brings, so the crystal may be unstable against one.", "The values with spin–orbit coupling rest on a further run, with no atom moved. All the others leave it out.", "The hull is built from a list of measured and predicted phases of these elements, in the same method. Most of those were relaxed by a learned potential and then loosely by DFT, which in a few left the potential's cell as it was.", "In our tests the cohesive energies of 22 transition metals missed by 0.4 eV per atom on average, and a compound carries its elements' errors in proportion.", "The formation energy is relative to bcc Li, bcc Ta, fcc Ir and fcc Al.", "Our list of phases has no other structure of this formula, so none was compared.", "In an intermetallic compound, boride, carbide or silicide of a transition metal, the gap in r²SCAN can be too wide as well as too narrow."], "caution": "Some of these results are doubtful; see the notes after them.", "values": {"formation_energy_eV_per_atom": -0.751, "energy_above_hull_meV_per_atom": 0, "cohesive_energy_eV_per_atom": 5.81, "band_gap_eV": 0.67, "gap_is_direct": false, "least_direct_gap_eV": 1.6, "density_g_per_cm3": 11.75, "volume_Å3_per_atom": 14.38, "magnetic_order": "none", "formation_energy_with_spin_orbit_eV_per_atom": -0.757, "band_gap_with_spin_orbit_eV": 0.59, "least_direct_gap_with_spin_orbit_eV": 1.55, "dimensions_of_bonding": 3, "is_polar": false, "nearest_neighbours_Å": {"Li–Al": 2.65, "Li–Ta": 2.65, "Ta–Ir": 2.65}, "neighbours": {"Li": "4 Ta at 2.65 Å, 4 Al at 2.65 Å and 6 Ir at 3.06 Å", "Ta": "4 Li at 2.65 Å, 4 Ir at 2.65 Å and 6 Al at 3.06 Å", "Ir": "4 Ta at 2.65 Å, 4 Al at 2.65 Å and 6 Li at 3.06 Å", "Al": "4 Li at 2.65 Å, 4 Ir at 2.65 Å and 6 Ta at 3.06 Å"}, "lowest_mixture_of_other_formulas": [{"formula": "LiIrAl2", "space_group": "Fm-3m", "share_of_atoms": 0.5, "formation_energy_eV_per_atom": -0.783, "structure_is_from": "the Materials Project"}, {"formula": "Ta3Ir", "space_group": "Pm-3n", "share_of_atoms": 0.3, "formation_energy_eV_per_atom": -0.542, "structure_is_by_analogy": true}, {"formula": "LiTaIr2", "space_group": "Fm-3m", "share_of_atoms": 0.1, "formation_energy_eV_per_atom": -0.676, "structure_is_from": "the Materials Project"}, {"formula": "Li", "share_of_atoms": 0.1}], "energy_above_that_mixture_meV_per_atom": -129}, "structure": {"cell": {"a": 6.128}, "sites": [["Li", "4a", 0, 0, 0], ["Ta", "4c", 0.25, 0.25, 0.25], ["Ir", "4b", 0.5, 0.5, 0.5], ["Al", "4d", 0.75, 0.75, 0.75]], "relaxed_in": "r²SCAN", "before_relaxation": {"source": "a calculated one from the Open Quantum Materials Database", "space_group": "F-43m", "cell": {"a": 6.153}, "sites": [["Li", "4a", 0, 0, 0], ["Ta", "4c", 0.25, 0.25, 0.25], ["Ir", "4b", 0.5, 0.5, 0.5], ["Al", "4d", 0.75, 0.75, 0.75]]}}, "notes_on_the_results": {"notes": ["With a gap as narrow as this crystal's, r²SCAN can put the wrong valley lowest, as it does in Ge.", "The relaxed crystal is itself among the listed phases, one from OQMD.", "No moments survive from a start with parallel spins.", "The band gap is indirect, from W to X. The least direct gap lies at X."]}, "run_times": {"relaxation_and_ground_state": ["The learned potential PET-MAD, first guess at the structure, which DFT may not use (4 atoms): 14 s on 4 vCPUs (AMD EPYC).", "r²SCAN single point, 3 runs (4 atoms): from 5 s (6×6×6 k-mesh) to 6 s (9×9×9 k-mesh) on 4 vCPUs (Intel Xeon), summing to 17 s.", "r²SCAN relaxation (4 atoms, 7×7×7 k-mesh, 4 steps): 7 s on 4 vCPUs (Intel Xeon).", "r²SCAN single point with band energies, 2 runs (4 atoms, 7×7×7 k-mesh): 4 s (bands at 6 k-points) and 7 s (bands at 74 k-points) on 4 vCPUs (Intel Xeon).", "r²SCAN+SOC single point with band energies (4 atoms, 6×6×6 k-mesh, bands at 9 k-points): 7 s on 4 vCPUs (Intel Xeon).", "Together these used 3.7 vCPU-minutes."]}}